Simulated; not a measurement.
{"formula": "Cs2KAcBr6", "space_group": "P2_1/c", "property": "Bader charges", "method": {"name": "r²SCAN+rVV10, with Bader's analysis of the density", "program": "our DFT code", "known_error": "In our tests on over 100 crystals, our DFT code's and VASP's mean charges of an element differed by 0.01 e in the median, and by about 0.3 e at most, in perchlorates, where our DFT code's match a calculation with all the electrons."}, "notes": ["A Bader charge is not an oxidation state: in a salt it's usually smaller, and in an alloy it also counts how the atoms share the space.", "Our own script averages the atoms' charges, and gives any maximum of the density on a bond between two like atoms of a non-metal or metalloid to those atoms.", "The values leave out spin–orbit coupling.", "The remaining notes are on the crystal's structure and ground state.", "The gap of a halide in r²SCAN+rVV10 is typically 25 to 35% too narrow, by our tests.", "With spin–orbit coupling a gap in r²SCAN+rVV10 is usually too narrow, so it needn't be nearer the real one than the gap without."], "structure": {"cell": {"a": 8.011, "b": 8.806, "c": 14.229, "beta": 123.12}, "sites": [["Cs", "4e", 0.2189, 0.0811, 0.751], ["K", "2a", 0, 0, 0], ["Ac", "2d", 0.5, 0, 0.5], ["Br", "4e", 0.1419, 0.1818, 0.454], ["Br", "4e", 0.2744, 0.7041, 0.4509], ["Br", "4e", 0.3521, 0.0254, 0.2551]], "relaxed_in": "r²SCAN+rVV10", "starting_structure": "a calculated one from the Alexandria database"}, "values": {"mean_charges_e": {"Cs": 0.86, "K": 0.84, "Ac": 2.16, "Br": -0.79}, "mean_basin_volumes_Å3": {"Cs": 40.8, "K": 21.2, "Ac": 25.2, "Br": 46.6}}, "ground_state": {"method": "r²SCAN+rVV10", "program": "our DFT code", "energy_above_hull_meV_per_atom": 45, "magnetic_order": "none"}, "notes_on_the_results": {"notes": ["The basins leave out 3% of the cell, where the density is under 0.001 electrons per bohr³."]}, "run_times": {"this_property": ["Our DFT code, r²SCAN+rVV10 single point with Bader charges (20 atoms, 60 k-points): 30 s on 16 vCPUs (Intel Xeon)."]}}